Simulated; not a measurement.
{"material": "amorphous SiO₂/largely crystalline HfO₂ with an oxide layer of Hg, at 10.9×10¹⁴ cations/cm²", "family": "thinner and thicker dipole layers between amorphous silica and largely crystalline hafnia", "design": {"dopant": "Hg", "codopant": null, "share": 50, "cations": 12}, "added_cations_1e14_per_cm2": {"Hg": 10.88}, "method": "Learned potentials made this structure. NEP89 quenched the two films, and PET-MAD relaxed them, and then, with every mass set to 25 u, melted the middle of the stack at 5000 K, held it at 3200 K for 4.5 ps, cooled it to 1400 K in 9 ps and then to 100 K, and relaxed it. r²SCAN at 500 eV (PAW, Γ point, dipole correction) then relaxed it for up to 12 steps, towards 0.12 eV/Å. Atoms tagged 0 stayed where the potentials put them, and those tagged 2 moved as one body. The undoped stacks' and crystalline oxides' values were calculated beforehand in the DFT code, with the same PAW files. A threshold shift is the vacuum step of a blank, which is the same stack with a layer of HfO₂, less this stack's. The blank's layer has as many cations as this one. What HSE06 adds to the blank is taken from a blank with eight. No cell was tested for whether bonds still join the silica to the hafnia.", "check_against_measurements": "At this dose the method failed its check. With La, Al and Y, mean shifts from the blank were 0.37 V off, where predicting no shift gives 0.29, though the three came out in the measured order. From the stack with no layer, which wasn't the check's zero, they were 0.20 V off. The measured values were interpolated or scaled from other doses, and the other elements and quantities are unchecked at this one. No measured shift was compared for Hg.", "limits": "There is no silicon channel, gate metal or fixed charge, and the layer was put at the interface by hand. The potentials have no explicit long-range electrostatics. PET-MAD's energies favour large dipoles more than r²SCAN's do, so it probably exaggerates differences between layers. The slab's free faces can set its gap. The melt's height is fixed by an assumed volume for each oxide, which the added thickness mostly repeats.", "note": "This is one small glass. Its step scatters from glass to glass by 0.6 to 1.2 V, depending on the layer, so only the mean of many is a prediction. A state's shares are as the DFT code divides it among the atoms, and another division would give other shares.", "zero_of_the_shifts": "The blank only adds HfO₂ to HfO₂, which should shift nothing, yet its vacuum step lies 0.41 ± 0.05 V from that of the stack with no layer, for an unknown cause. So the zero of these shifts is unsure by about that much, and those from the blank were mostly more negative than the measured ones.", "r2SCAN": {"vacuum_step_hafnia_less_silica_eV": -0.674, "slab_gap_eV": 1.841, "highest_filled_state_shares": {"O": 0.95, "Si": 0.0, "Hf": 0.05, "Hg": 0.0}, "lowest_empty_state_shares": {"O": 0.52, "Si": 0.02, "Hf": 0.02, "Hg": 0.45}, "threshold_shift_V": -1.04, "largest_force_left_eV_per_angstrom": 0.11, "dopants": {"Hg": {"effective_coordination_number": 2.16, "oxygen_bond_angstrom": 2.037, "share_of_its_oxygens_on_Si": 0.56, "share_of_its_oxygens_on_Hf": 0.28}}, "Si_O_Si_bridges": 42, "oxygens_on_one_Si": 12, "O_O_bonds": 0}, "structure_from_the_learned_potentials": {"cell_angstrom": [10.5, 10.5, 30.0], "elements": "O Si Si O O Si Si O O Si O O O O O O Si Si O O O O O Si O O O O O Si O O Si Si Si O O O O O Si O Si O O Si O Si O O O O O O Si Si Si O Si O Si O O O O O Si Si Si O O O O O O O Hf O O Hf Hf O Hf O Hf O O Hf O O O Hf O O Hf O Hf O O Hf O O O O Hf O O O Hf Hf O O O Hf O Hf O Hf O O O Hf O Hf O Hf O O O Hf O O Hf O O Hf O Hf O O O Hf O O O O Hg O Hg Hg O Hg Hg Hg O Hg O O O Hg O Hg Hg O O Hg O Hg", "tags": "011101101001001000001100111100000101100011010011010001100011010011011000122121121211212112122221111211222212211222212111211221121211122122112122111111111111111111111111", "positions_angstrom": [[3.617, 1.126, 7.205], [1.508, 1.35, 10.568], [8.1, 0.963, 11.578], [8.061, 0.859, 9.965], [2.63, 7.328, 5.378], [8.909, 7.836, 17.403], [5.637, 2.677, 11.644], [6.095, 4.151, 5.615], [8.195, 9.275, 17.52], [1.507, 3.139, 6.001], [9.418, 0.23, 5.832], [0.448, 6.395, 10.873], [2.141, 4.634, 5.762], [0.182, 6.115, 5.824], [5.967, 2.935, 10.045], [10.441, 2.784, 5.669], [6.279, 2.517, 5.805], [1.749, 6.162, 6.154], [7.219, 9.412, 6.684], [8.988, 1.961, 7.755], [4.197, 2.057, 12.029], [1.133, 2.682, 11.445], [2.459, 2.173, 5.104], [8.832, 9.543, 6.785], [9.182, 2.126, 11.89], [4.023, 8.965, 10.476], [8.349, 6.373, 10.734], [1.891, 10.471, 11.362], [9.32, 8.074, 6.388], [2.61, 7.685, 8.474], [4.846, 8.746, 6.145], [6.202, 2.205, 7.404], [6.778, 5.261, 6.606], [9.712, 6.725, 14.783], [9.443, 6.507, 6.76], [0.2, 1.11, 9.661], [6.684, 1.489, 12.117], [1.699, 2.822, 7.596], [9.465, 6.393, 8.392], [7.808, 2.2, 5.354], [1.195, 6.613, 12.333], [5.606, 6.969, 11.044], [3.26, 8.761, 5.921], [9.78, 4.191, 10.096], [5.09, 1.649, 5.089], [9.194, 1.832, 6.13], [2.795, 1.622, 9.658], [2.428, 9.0, 10.931], [9.324, 9.931, 8.283], [9.585, 7.509, 18.858], [3.969, 6.852, 8.787], [2.619, 8.9, 7.399], [6.53, 4.688, 8.105], [1.72, 8.375, 9.631], [10.14, 3.386, 11.507], [3.077, 2.262, 8.232], [6.088, 8.315, 7.051], [6.265, 6.781, 6.561], [9.683, 5.844, 9.956], [8.16, 6.904, 14.243], [3.602, 1.123, 5.574], [5.888, 4.034, 12.518], [8.343, 5.433, 6.261], [1.749, 6.509, 7.762], [8.467, 10.042, 12.269], [7.849, 6.526, 17.382], [5.746, 3.326, 8.482], [9.287, 0.898, 8.929], [4.96, 7.74, 9.792], [5.972, 8.356, 8.684], [3.092, 10.142, 5.071], [4.138, 3.494, 8.332], [6.942, 7.926, 19.484], [0.293, 7.922, 22.905], [0.341, 9.674, 24.86], [6.322, 10.424, 15.036], [1.707, 9.672, 23.385], [3.965, 4.482, 19.221], [6.607, 0.948, 19.252], [6.956, 2.665, 23.404], [0.171, 7.895, 20.734], [5.545, 0.92, 22.915], [7.968, 2.704, 19.559], [1.367, 0.965, 19.29], [9.548, 4.416, 24.496], [1.472, 4.546, 19.34], [8.4, 9.67, 24.925], [0.07, 4.412, 20.782], [4.161, 2.691, 21.003], [8.067, 4.415, 23.117], [4.157, 9.547, 20.774], [6.956, 6.166, 23.403], [3.143, 9.67, 24.92], [8.402, 6.169, 24.925], [1.707, 2.671, 23.383], [6.648, 9.733, 21.249], [5.382, 7.889, 20.783], [4.164, 8.962, 14.205], [9.111, 0.994, 19.273], [6.959, 9.667, 23.399], [1.417, 9.701, 21.207], [4.284, 7.467, 18.939], [5.586, 2.665, 24.876], [5.54, 4.415, 22.917], [1.706, 6.172, 23.385], [2.822, 7.922, 23.101], [9.448, 6.209, 21.038], [8.071, 7.917, 23.112], [9.546, 7.918, 24.495], [5.315, 4.4, 20.802], [6.707, 6.122, 21.269], [5.542, 7.911, 22.917], [8.401, 2.665, 24.929], [9.548, 0.919, 24.494], [5.587, 6.164, 24.876], [2.609, 9.841, 19.437], [0.291, 4.421, 22.904], [5.238, 0.92, 20.754], [2.529, 2.82, 17.403], [9.422, 9.532, 20.792], [0.343, 2.671, 24.861], [2.798, 6.138, 19.729], [6.685, 2.67, 21.216], [4.289, 4.419, 24.498], [5.586, 9.668, 24.866], [2.702, 2.72, 19.481], [1.455, 6.193, 21.293], [2.824, 0.92, 23.099], [9.195, 4.398, 19.214], [4.289, 7.918, 24.498], [4.174, 6.182, 21.176], [7.913, 2.71, 17.373], [0.012, 0.937, 20.774], [2.82, 4.424, 23.101], [0.342, 6.169, 24.862], [7.87, 9.848, 19.504], [0.295, 0.925, 22.903], [4.291, 0.918, 24.496], [3.869, 0.98, 19.205], [9.406, 2.7, 21.056], [8.073, 0.918, 23.109], [8.006, 6.075, 19.625], [3.144, 2.671, 24.912], [3.144, 6.172, 24.917], [4.009, 6.254, 15.92], [1.71, 7.904, 19.363], [4.805, 7.673, 12.796], [9.844, 7.781, 16.064], [9.029, 4.06, 16.414], [2.439, 3.694, 13.584], [10.147, 5.278, 15.355], [2.464, 0.862, 16.068], [8.381, 8.246, 11.398], [3.095, 8.066, 16.342], [0.204, 7.097, 13.551], [3.16, 4.508, 16.595], [2.128, 7.976, 12.134], [1.427, 2.686, 21.201], [2.644, 1.847, 14.314], [7.208, 1.228, 16.212], [9.918, 4.454, 12.695], [7.277, 8.715, 14.658], [7.816, 4.626, 12.655], [6.687, 4.479, 19.3], [2.283, 5.509, 12.739], [4.252, 0.347, 13.243], [2.436, 9.725, 17.319], [5.709, 6.68, 17.36]]}, "structure_after_r2SCAN": {"cell_angstrom": [10.5, 10.5, 30.0], "elements": "O Si Si O O Si Si O O Si O O O O O O Si Si O O O O O Si O O O O O Si O O Si Si Si O O O O O Si O Si O O Si O Si O O O O O O Si Si Si O Si O Si O O O O O Si Si Si O O O O O O O Hf O O Hf Hf O Hf O Hf O O Hf O O O Hf O O Hf O Hf O O Hf O O O O Hf O O O Hf Hf O O O Hf O Hf O Hf O O O Hf O Hf O Hf O O O Hf O O Hf O O Hf O Hf O O O Hf O O O O Hg O Hg Hg O Hg Hg Hg O Hg O O O Hg O Hg Hg O O Hg O Hg", "tags": "011101101001001000001100111100000101100011010011010001100011010011011000122121121211212112122221111211222212211222212111211221121211122122112122111111111111111111111111", "positions_angstrom": [[3.617, 1.126, 7.205], [1.494, 1.376, 10.552], [8.064, 1.014, 11.57], [8.035, 0.873, 9.959], [2.63, 7.328, 5.378], [9.25, 8.244, 17.237], [5.65, 2.798, 11.654], [6.095, 4.151, 5.615], [8.526, 9.679, 17.342], [1.507, 3.139, 6.001], [9.418, 0.23, 5.832], [0.53, 6.388, 10.792], [2.141, 4.634, 5.762], [0.182, 6.115, 5.824], [5.968, 2.98, 10.05], [10.441, 2.784, 5.669], [6.279, 2.517, 5.805], [1.749, 6.162, 6.154], [7.219, 9.412, 6.684], [8.988, 1.961, 7.755], [4.188, 2.252, 12.077], [1.132, 2.722, 11.394], [2.459, 2.173, 5.104], [8.832, 9.543, 6.785], [9.182, 2.148, 11.855], [4.032, 9.039, 10.396], [8.412, 6.405, 10.767], [1.882, 10.503, 11.349], [9.32, 8.074, 6.388], [2.61, 7.685, 8.474], [4.846, 8.746, 6.145], [6.202, 2.205, 7.404], [6.778, 5.261, 6.606], [9.763, 7.102, 14.636], [9.443, 6.507, 6.76], [0.181, 1.11, 9.662], [6.67, 1.587, 12.123], [1.699, 2.822, 7.596], [9.465, 6.393, 8.392], [7.808, 2.2, 5.354], [1.211, 6.728, 12.257], [5.6, 7.048, 11.062], [3.26, 8.761, 5.921], [9.766, 4.214, 10.078], [5.09, 1.649, 5.089], [9.194, 1.832, 6.13], [2.796, 1.617, 9.654], [2.451, 9.061, 10.872], [9.324, 9.931, 8.283], [9.975, 7.937, 18.665], [3.969, 6.852, 8.787], [2.619, 8.9, 7.399], [6.53, 4.688, 8.105], [1.711, 8.411, 9.605], [10.139, 3.405, 11.474], [3.077, 2.262, 8.232], [6.088, 8.315, 7.051], [6.265, 6.781, 6.561], [9.711, 5.867, 9.944], [8.181, 7.307, 14.217], [3.602, 1.123, 5.574], [5.944, 4.165, 12.494], [8.343, 5.433, 6.261], [1.749, 6.509, 7.762], [8.372, 10.094, 12.285], [8.227, 6.906, 17.231], [5.746, 3.326, 8.482], [9.269, 0.895, 8.929], [4.953, 7.769, 9.783], [5.972, 8.356, 8.684], [3.092, 10.142, 5.071], [4.138, 3.494, 8.332], [7.33, 8.317, 19.317], [0.654, 8.319, 22.727], [0.703, 10.071, 24.682], [6.255, 10.724, 15.185], [2.069, 10.069, 23.207], [4.349, 4.865, 19.024], [6.975, 1.33, 19.078], [7.317, 3.062, 23.226], [0.548, 8.282, 20.568], [5.906, 1.317, 22.737], [8.338, 3.095, 19.409], [1.736, 1.361, 19.096], [9.909, 4.813, 24.318], [1.854, 4.92, 19.135], [8.761, 10.066, 24.747], [0.455, 4.799, 20.595], [4.527, 3.082, 20.812], [8.429, 4.812, 22.939], [4.542, 9.911, 20.598], [7.317, 6.563, 23.225], [3.504, 10.067, 24.742], [8.763, 6.566, 24.747], [2.068, 3.068, 23.204], [7.026, 10.129, 21.07], [5.768, 8.268, 20.615], [4.208, 9.201, 14.143], [9.486, 1.393, 19.099], [7.321, 10.064, 23.221], [1.791, 10.113, 21.034], [4.676, 7.818, 18.74], [5.947, 3.062, 24.698], [5.902, 4.812, 22.739], [2.067, 6.569, 23.207], [3.183, 8.319, 22.923], [9.827, 6.606, 20.848], [8.432, 8.314, 22.934], [9.907, 8.315, 24.317], [5.684, 4.791, 20.624], [7.082, 6.514, 21.086], [5.903, 8.308, 22.739], [8.762, 3.062, 24.751], [9.91, 1.316, 24.316], [5.948, 6.561, 24.698], [2.979, 10.232, 19.307], [0.652, 4.818, 22.726], [5.613, 1.304, 20.586], [2.996, 3.112, 17.18], [9.809, 9.924, 20.612], [0.705, 3.068, 24.683], [3.172, 6.51, 19.552], [7.047, 3.059, 21.038], [4.65, 4.816, 24.32], [5.947, 10.065, 24.688], [3.089, 3.094, 19.29], [1.822, 6.56, 21.106], [3.186, 1.317, 22.921], [9.573, 4.779, 19.022], [4.651, 8.315, 24.32], [4.544, 6.571, 20.995], [8.146, 3.045, 17.239], [0.39, 1.341, 20.597], [3.182, 4.821, 22.923], [0.703, 6.566, 24.684], [8.254, 10.24, 19.346], [0.657, 1.322, 22.725], [4.652, 1.315, 24.318], [4.246, 1.35, 19.043], [9.776, 3.1, 20.889], [8.434, 1.315, 22.931], [8.39, 6.461, 19.453], [3.505, 3.068, 24.734], [3.505, 6.569, 24.739], [4.383, 6.596, 15.767], [2.106, 8.286, 19.224], [4.887, 7.889, 12.783], [10.108, 8.178, 15.843], [9.188, 4.398, 16.235], [2.207, 3.828, 13.645], [10.237, 5.654, 15.159], [2.511, 1.073, 15.938], [8.39, 8.278, 11.44], [3.408, 8.331, 16.308], [0.098, 7.376, 13.267], [3.602, 4.819, 16.409], [2.237, 8.014, 12.065], [1.8, 3.078, 21.009], [2.137, 1.926, 14.165], [7.275, 1.546, 16.232], [9.953, 4.464, 12.684], [7.273, 9.075, 14.723], [7.883, 4.64, 12.672], [7.062, 4.878, 19.123], [2.221, 5.655, 12.867], [4.205, 0.548, 13.223], [2.768, 10.018, 17.226], [6.093, 7.008, 17.254]]}, "run_times": ["melt and quench of 2 cells with the learned potential PET-MAD, 64 runs (168 atoms): 2,185 to 7,542 s each on 4 vCPUs (AMD EPYC, Intel Xeon).", "r²SCAN relaxation, 117 runs (168 atoms): 182 to 1,627 s each on 16 vCPUs (AMD EPYC, Intel Xeon).", "HSE06 single point, 3 runs (168 atoms): 560 to 1,955 s each on 16 vCPUs (AMD EPYC, Intel Xeon)."]}